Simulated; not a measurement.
{"formula": "Th(SO4)(TeO3)", "space_group": "P2_1/c", "property": "relaxed structure and formation energy", "method": {"name": "r²SCAN+rVV10", "program": "our DFT code", "known_error": "On layered crystals in our tests, it missed measured formation enthalpies by 0.08 eV per atom and volumes by 1.9% on average. Its competing phases and elements may have used any of our builds. Put on one zero, their energies agreed within 0.13 meV per atom in nine of ten, but about one magnetic run in fifty ended in another state."}, "notes": ["A learned potential took the relaxation's first steps, and DFT finished it. No distortion of lower symmetry was looked for, except any that an order of spins or orbitals brings, so the crystal may be unstable against one.", "The values with spin–orbit coupling rest on a further run, with no atom moved. All the others leave it out. In our tests on ThN and ThTe, the coupling raised the formation energy by 0.01 eV per atom in our DFT code, but by 0.06 and 0.03 in VASP.", "The hull is built from a list of measured and predicted phases of these elements, in the same method. Most of those were relaxed by a learned potential and then loosely by DFT, which in a few left the potential's cell as it was.", "In our tests the cohesive energies of Th to Cm missed by up to 1 eV per atom.", "A label such as O1 counts that element's sites, in the structure's order.", "The formation energy is relative to fcc Th, trigonal Te, orthorhombic S₈ and O₂ molecules.", "Thorium has no stable isotope, so this crystal is radioactive.", "The gap in r²SCAN+rVV10 is typically 20 to 30% too narrow, by our tests."], "structure": {"cell": {"a": 7.453, "b": 13.799, "c": 5.649, "beta": 109.7}, "sites": [["Th", "4e", 0.0887, 0.1329, 0.4186], ["Te", "4e", 0.2424, 0.6266, 0.7728], ["S", "4e", 0.391, 0.1373, 0.1073], ["O", "4e", 0.0695, 0.7197, 0.8234], ["O", "4e", 0.0882, 0.585, 0.4598], ["O", "4e", 0.1386, 0.5412, 0.956], ["O", "4e", 0.2611, 0.218, 0.1331], ["O", "4e", 0.3217, 0.0977, 0.8508], ["O", "4e", 0.3705, 0.0646, 0.2922], ["O", "4e", 0.4144, 0.6728, 0.3246]], "relaxed_in": "r²SCAN+rVV10", "before_relaxation": {"source": "a measured one from the Crystallography Open Database", "space_group": "P2_1/c", "cell": {"a": 7.533, "b": 13.829, "c": 5.645, "beta": 109.59}, "sites": [["Th", "4e", 0.0899, 0.1331, 0.4193], ["Te", "4e", 0.238, 0.6263, 0.7717], ["S", "4e", 0.3881, 0.1384, 0.1057], ["O", "4e", 0.0694, 0.7197, 0.823], ["O", "4e", 0.088, 0.5849, 0.4604], ["O", "4e", 0.1358, 0.5414, 0.9533], ["O", "4e", 0.2582, 0.2187, 0.1288], ["O", "4e", 0.3194, 0.098, 0.8516], ["O", "4e", 0.3663, 0.0671, 0.2916], ["O", "4e", 0.4217, 0.6733, 0.3271]]}}, "values": {"formation_energy_eV_per_atom": -2.273, "energy_above_hull_meV_per_atom": 0, "cohesive_energy_eV_per_atom": 5.46, "band_gap_eV": 4.87, "gap_is_direct": true, "least_direct_gap_eV": 4.87, "density_g_per_cm3": 6.12, "volume_Å3_per_atom": 13.68, "magnetic_order": "none", "formation_energy_with_spin_orbit_eV_per_atom": -2.268, "band_gap_with_spin_orbit_eV": 4.79, "least_direct_gap_with_spin_orbit_eV": 4.79, "dimensions_of_bonding": 2, "is_polar": false, "nearest_neighbours_Å": {"S–O": 1.45, "Te–O": 1.85, "Th–O": 2.2}, "neighbours": {"Th": "9 O at 2.20 to 2.65 Å [1 more O at 3.57 Å]", "Te": "3 O (1 at 1.85, 1 at 1.90 and 1 at 1.91 Å) [TeO₃ trigonal pyramid]", "S": "4 O at 1.45 to 1.51 Å", "O1 and O3": "1 Te at 1.90 to 1.91 Å and 2 Th at 2.40 to 2.51 Å", "O2": "1 Te at 1.85 Å and 1 Th at 2.20 Å", "O4": "1 S at 1.51 Å and 2 Th at 2.51 and 2.65 Å", "O5 and O6": "1 S at 1.47 to 1.49 Å and 1 Th at 2.52 to 2.61 Å", "O7": "1 S at 1.45 Å"}, "lowest_mixture_of_other_formulas": [{"formula": "Th(SO4)2", "space_group": "P2_1/c", "share_of_atoms": 0.55, "formation_energy_eV_per_atom": -2.296, "structure_is_by_analogy": true}, {"formula": "Th(TeO3)2", "space_group": "P2_1/c", "share_of_atoms": 0.45, "formation_energy_eV_per_atom": -2.183, "structure_is_from": "the Materials Project"}], "energy_above_that_mixture_meV_per_atom": -29}, "measured": ["Measured at 100 K: a = 7.533 Å, b = 13.829 Å, c = 5.645 Å and β = 109.59° (Lin et al., Inorganic Chemistry, 2013; COD 4334439). The relaxed volume is 1.3% smaller. In the measured cell, the relaxed fractional coordinates put every atom within 0.06 Å of its measured place.", "Measured: volume 14.48 Å³/atom (293 K, diffraction)."], "notes_on_the_results": {"notes": ["Through its 9 O, Th shares edges with 3 Th, 1 Te and 1 S, and corners with 3 Te and 2 S. Through its 3 O, Te shares an edge with 1 Th, and corners with 3 Th. Through its 4 O, S shares an edge with 1 Th, and corners with 2 Th.", "The strongest bonds, judged by their lengths, form layers, and the shortest contact between those is O–O at 2.97 Å.", "Another structure of this formula, one from OQMD in space group P2_1/c too, lies 2 meV per atom below the crystal, which counts as a tie, and its volume is about 5% larger.", "The relaxed crystal is itself among the listed phases, one from the Materials Project, and the Materials Project or the COD lists a sample in its space group.", "No moments survive from a start with parallel spins.", "The band gap is direct, at a point near k = (0.2, 0, −0.34). The valence bands are as high at a point near k = (0.17, 0.25, −0.33), to within 0.01 eV. Here k is in the reciprocal axes of the conventional cell."]}, "run_times": {"relaxation_and_ground_state": ["The learned potential PET-MAD, first guess at the structure, which DFT may not use (40 atoms): 12 s on 4 vCPUs (Intel Xeon).", "Our DFT code, r²SCAN+rVV10 single point (40 atoms, 24 k-points, spin-polarised): 17 s on 16 vCPUs (AMD EPYC).", "Our DFT code, r²SCAN+rVV10 single point (40 atoms, 12 k-points): 21 s on 4 vCPUs (AMD EPYC).", "Our DFT code, r²SCAN+rVV10 relaxation, 2 runs (40 atoms): 24 s (90 k-points, 2 steps) and 30 s (24 k-points, 9 steps) on 16 vCPUs (AMD EPYC).", "Our DFT code, r²SCAN+rVV10 single point with band energies, 3 runs (40 atoms, 24 k-points): from 15 s (bands at 10 k-points) to 27 s (bands at 57 k-points) on 16 vCPUs (AMD EPYC), summing to 68 s.", "Our DFT code, r²SCAN+rVV10+SOC single point with band energies (40 atoms, 12 k-points, bands at 16 k-points): 48 s on 16 vCPUs (AMD EPYC).", "Together these used 52 vCPU-minutes."]}}